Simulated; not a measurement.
{"formula": "Sc2FeZn3", "space_group": "R-3m", "property": "magnetic ground state among collinear orders", "method": {"name": "r²SCAN", "program": "dft", "known_error": "On metals of V to Ni other than oxides and halides in our tests, it told rightly whether a magnet has a net moment or is an antiferromagnet in 82 of 96, made strong magnets' net moments 14% too large on average, and gave moments to 13 of 22 that have no magnetic order. Its competing phases and elements may have used any of our builds. Put on one zero, their energies agreed within 0.13 meV per atom in nine of ten, but about one magnetic run in fifty ended in another state."}, "notes": ["The moments are spins alone, and a site's is that within a sphere whose radius is about 0.4 of its atom's shortest bond.", "Moments that are too large can reverse the polarisation's sign, as they do in iron.", "r²SCAN puts the magnetic metals Cr, Fe and Co too low in energy beside many of their compounds, so one that has been made can seem unstable, most of all where that element is among its competing phases.", "In our tests r²SCAN made most magnetic metals' net moments too large, a few by over half. A weak moment can be several times too large, and even a large one may not be real."], "caution": "Some of these results are doubtful; see the notes after them.", "values": {"magnetic_order": "ferromagnetic", "kind_of_order_is_decided_in_this_method": true, "net_moment_μB_per_formula_unit": 1.91, "magnetisation_T": 0.23, "site_moments_μB": {"Sc": -0.2, "Fe": 2.76}, "spin_polarisation_at_fermi_level_percent": -12, "list_of_orders": [{"order": "parallel spins", "energy_meV_per_magnetic_atom": 0}, {"order": "spins opposed in none of the Fe–Fe pairs at 5.15 Å and all at 5.17 Å", "energy_meV_per_magnetic_atom": 16.4}, {"order": "spins opposed in none of the Fe–Fe pairs at 5.15 Å and half at 5.17 Å", "energy_meV_per_magnetic_atom": 19.6}, {"order": "spins opposed in 2/3 of the Fe–Fe pairs at 5.15 Å and 1/3 at 5.17 Å", "energy_meV_per_magnetic_atom": 38}]}, "structure": {"cell": {"a": 5.152, "c": 12.692}, "sites": [["Sc", "6c", 0, 0, 0.3731], ["Fe", "3a", 0, 0, 0], ["Zn", "9d", 0.5, 0, 0.5]], "relaxed_in": "r²SCAN", "starting_structure": "a calculated one from the Alexandria database"}, "ground_state": {"method": "r²SCAN", "program": "dft", "energy_above_hull_meV_per_atom": 66}, "notes_on_the_results": {"notes": ["By their coarse meshes of k-points, the list's energies can be several meV off.", "The polarisation is averaged over about 0.1 eV, and is negative since it favours the minority spin.", "This is the lowest state found from six collinear starts. The list's distances and energies, per Fe, are from rougher runs with fewer k-points, on the structure relaxed from parallel spins. With the two compared states relaxed and with the full k-points, the best other state lies 11.3 meV per Fe higher. The list leaves out further states, from +74 up."]}}